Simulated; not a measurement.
{"formula": "Ba2MgPd4Ge3", "space_group": "P-4m2", "property": "orbital make-up of the electronic states", "method": {"name": "r²SCAN, with Löwdin's projections of the states", "program": "our DFT code", "known_error": "In our tests on 61 crystals, our DFT code and VASP agreed within 0.05 eV on a centre and 1 point on a share nine times in ten, but another choice of orbitals often changes a share by 10 to 60% of itself, and typically moves a centre by 0.1 eV, or by 0.3 for an early metal's d and 0.7 for a metal's p."}, "notes": ["Our DFT code projects the states on free atoms' orbitals, made orthogonal by Löwdin's method, and our own script averages over energy, so counts and shares are approximate.", "A shell's centre is the mean energy of the middle 80% of its filled states, over all its element's atoms, and its marks are the means around their 10% and 90% points. Its count includes its share of the bonds, so a formally empty shell has one too.", "Energies are from the Fermi level, and states are counted down to −12 eV, or −17 for Ba 5p, Ge 4s and Ge 4p. A shell may have gaps between its marks, so its centre is a mean and needn't be a level. Weight in a distant band can pull a mark far out, and the centre too.", "Densities of states are of both spins, and are converged to about 5%, except beside narrow peaks and in dips. Those at the Fermi level are averaged over about 0.1 eV, so beside a steep edge they take in its tail.", "The rest of the states lies in shells that aren't named, such as most elements' outer s, or in no orbital, as between the atoms. Most metals' empty p shells aren't projected on, so their neighbours' counts and shares take in part of that weight.", "The empty d shell of Ba is projected on for the shares, and not for the counts.", "The d shell of Ba is wide enough to take in part of the neighbours' states, so its weight at the Fermi level can be too high.", "These states are calculated without spin–orbit coupling, which would split Ba 5p."], "structure": {"cell": {"a": 4.473, "c": 10.697}, "sites": [["Ba", "2g", 0, 0.5, 0.2539], ["Mg", "1a", 0, 0, 0], ["Pd", "1c", 0.5, 0.5, 0.5], ["Pd", "1d", 0, 0, 0.5], ["Pd", "2g", 0, 0.5, 0.8666], ["Ge", "1b", 0.5, 0.5, 0], ["Ge", "2g", 0, 0.5, 0.6158]], "relaxed_in": "r²SCAN", "starting_structure": "a calculated one from the Alexandria database"}, "values": {"filled_shells": {"Ba 5p": {"electrons_per_atom": 6.0, "centre_eV": -13.37, "lower_mark_eV": -13.6, "upper_mark_eV": -12.2}, "Pd 4d": {"electrons_per_atom": 9.4, "centre_eV": -3.27, "lower_mark_eV": -4.4, "upper_mark_eV": -2.0}, "Ge 4s": {"electrons_per_atom": 1.6, "centre_eV": -8.51, "lower_mark_eV": -9.4, "upper_mark_eV": -3.0}, "Ge 4p": {"electrons_per_atom": 3.2, "centre_eV": -2.74, "lower_mark_eV": -4.9, "upper_mark_eV": -0.3}}, "states_at_the_fermi_level_per_eV_per_atom": 0.58, "mean_states_per_eV_per_atom_in_ranges_from_the_fermi_level": {"−1.5 to 0 eV": 0.47, "−0.3 to 0 eV": 0.56, "0 to 0.3 eV": 0.6, "0 to 1.5 eV": 0.46}, "shares_at_the_fermi_level_percent": {"Ge 4p": 44, "Ba 5d": 22, "Pd 4d": 21, "Ge 4s": 2, "the rest": 12}, "states_at_the_fermi_level_per_eV_per_atom_of_its_element": {"Ba 5d": 0.62, "Pd 4d": 0.3, "Ge 4s": 0.039, "Ge 4p": 0.85}}, "ground_state": {"method": "r²SCAN", "program": "our DFT code", "energy_above_hull_meV_per_atom": 75, "magnetic_order": "none"}, "notes_on_the_results": {"notes": ["Within 1.5 eV of the Fermi level the density of states, per eV and atom and averaged over about 0.1 eV, is highest (0.65) at +0.10 eV. Within 1.5 eV of the Fermi level it is lowest (0.29) at −1.15 eV."]}, "run_times": {"this_property": ["Our DFT code, r²SCAN single point with density of states, 2 runs (10 atoms, 256 k-points, 1,350-point k-mesh for the density of states): 58 to 66 s each on 16 vCPUs (Intel Xeon).", "Of these, the runs added for the analysis of the shells (methods run: r²SCAN) used 15 vCPU-minutes.", "Of these, the runs added for the analysis of the Fermi level (methods run: r²SCAN) used 18 vCPU-minutes.", "A calculation may also rest on runs that weren't added for it."]}}